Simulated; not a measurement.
{"series": "on Si(100)-(2×1), with one NH₂ and one H on each dimer, and every NH₂ on the same side of the row: MCl₃ binds at N–H and loses Cl as HCl", "what_changes": "the central atom M", "about": "These values are gathered from the members' own records, and the series may have further members that aren't given here. A pair of members is compared in the methods that have both. The methods disagree on it if two put it in opposite orders, each by more than any stated margin, and it's otherwise too close to tell if one is within that margin. Signs are counted likewise. A percentage is null where the mean size is within the margin. Agreement between methods doesn't show that they're right.", "quantities": [{"quantity": "the barrier from the lowest earlier minimum on the surface to the saddle, in eV", "methods_and_checks": ["Plane-wave PAW DFT on slabs in VASP 6.6.1, with no zero-point terms. A learned potential proposed the structures, r²SCAN+rVV10 converged them, and any other method is a single point on those. This sort of step missed our check against measurements. Against 4 measured apparent activation energies, of silanes with silica's OH and of water with Al–CH₃, with zero-point terms added, r²SCAN+rVV10 was off by 0.27 eV on average (31% of their mean size), and too low in 2. On the same structures the error was 0.26 eV (30%) in HSE06-D3(BJ), 0.28 eV (33%) in rev-vdW-DF2, 0.48 eV (56%) in RPBE. Of 5 differences over 0.3 eV between those cases, r²SCAN+rVV10 had the right sign in 3, and was off by 0.45 eV (55%) on average. One reference was measured in supercritical CO₂, and one is our slope through two measured rates. No barrier of a metal precursor, or on a nitride, was checked. As a rough test of energies, one molecule's ligand exchanges in r²SCAN+rVV10 released this share of a whole cycle's measured heat, which includes the film's condensation: 72% for Al₂O₃. These checks, and any counts of repeated searches, are from calculations in our DFT code, another code. On our DFT code's structures for 81 cases, VASP's barriers and energies differed from that code's by a mean 0.016 eV in r²SCAN+rVV10 (1.4% of their mean size), by 0.009 eV or less in HSE06-D3(BJ) and RPBE (under 1%), and by 0.031 eV in rev-vdW-DF2 (3%). In the 38 quickest of 64 cases that were repeated whole, r²SCAN+rVV10's values differed by a median 0.013 eV (1%). But three of those searches ended with another path or site, and had values up to fourfold, or 1.5 eV, apart. RPBE has no dispersion term, so can put a state that dispersion binds, as it does a large adsorbed molecule, far too high. The methods' agreement is therefore also counted without it. A value “on a cluster” is a hybrid's on the slab, corrected to the named method on a cluster that is cut from it, and so isn't independent of that hybrid's."], "members": [{"member": "Al (monomer)", "note": "Its own record lists a doubt. Its saddle is very loose, or another motion's.", "r²SCAN+rVV10": 0.96, "CCSD(T) on a cluster": 0.93, "HSE06-D3(BJ)": 0.94, "rev-vdW-DF2": 0.9, "RPBE": 1.07, "ωB97M-V on a cluster": 0.91}, {"member": "B", "r²SCAN+rVV10": 0.35, "CCSD(T) on a cluster": 0.48, "HSE06-D3(BJ)": 0.38, "rev-vdW-DF2": 0.31, "RPBE": 0.37, "ωB97M-V on a cluster": 0.49}], "agreement": {"margin": 0.03, "all methods but CCSD(T) on a cluster and RPBE and ωB97M-V on a cluster": {"on_each_member's_sign": {"agree": 2, "disagree": 0}, "on_each_pair's_order": {"agree": 1, "disagree": 0}}, "all methods": {"on_each_member's_sign": {"agree": 2, "disagree": 0}, "on_each_pair's_order": {"agree": 1, "disagree": 0}}, "HSE06-D3(BJ) against r²SCAN+rVV10": {"on_each_member's_sign": {"agree": 2, "disagree": 0}, "on_each_pair's_order": {"agree": 1, "disagree": 0}, "mean_difference": 0.005, "mean_absolute_difference_as_percent_of_the_mean_size": 3.8, "mean_absolute_difference_in_changes_between_members_as_percent_of_their_mean_size": 8.2}, "rev-vdW-DF2 against r²SCAN+rVV10": {"on_each_member's_sign": {"agree": 2, "disagree": 0}, "on_each_pair's_order": {"agree": 1, "disagree": 0}, "mean_difference": -0.05, "mean_absolute_difference_as_percent_of_the_mean_size": 7.6, "mean_absolute_difference_in_changes_between_members_as_percent_of_their_mean_size": 3.3}, "CCSD(T) on a cluster against r²SCAN+rVV10": {"on_each_member's_sign": {"agree": 2, "disagree": 0}, "on_each_pair's_order": {"agree": 1, "disagree": 0}, "mean_difference": 0.05, "mean_absolute_difference_as_percent_of_the_mean_size": 12.2, "mean_absolute_difference_in_changes_between_members_as_percent_of_their_mean_size": 26.2}, "RPBE against r²SCAN+rVV10": {"on_each_member's_sign": {"agree": 2, "disagree": 0}, "on_each_pair's_order": {"agree": 1, "disagree": 0}, "mean_difference": 0.065, "mean_absolute_difference_as_percent_of_the_mean_size": 9.9, "mean_absolute_difference_in_changes_between_members_as_percent_of_their_mean_size": 14.8}, "ωB97M-V on a cluster against r²SCAN+rVV10": {"on_each_member's_sign": {"agree": 2, "disagree": 0}, "on_each_pair's_order": {"agree": 1, "disagree": 0}, "mean_difference": 0.045, "mean_absolute_difference_as_percent_of_the_mean_size": 14.5, "mean_absolute_difference_in_changes_between_members_as_percent_of_their_mean_size": 31.1}}}, {"quantity": "the largest rise on the whole way from the reactants to the products, any desorption included, in eV", "methods_and_checks": ["Plane-wave PAW DFT on slabs in VASP 6.6.1, with no zero-point terms. A learned potential proposed the structures, r²SCAN+rVV10 converged them, and any other method is a single point on those. This sort of step missed our check against measurements. Against 4 measured apparent activation energies, of silanes with silica's OH and of water with Al–CH₃, with zero-point terms added, r²SCAN+rVV10 was off by 0.27 eV on average (31% of their mean size), and too low in 2. On the same structures the error was 0.26 eV (30%) in HSE06-D3(BJ), 0.28 eV (33%) in rev-vdW-DF2, 0.48 eV (56%) in RPBE. Of 5 differences over 0.3 eV between those cases, r²SCAN+rVV10 had the right sign in 3, and was off by 0.45 eV (55%) on average. One reference was measured in supercritical CO₂, and one is our slope through two measured rates. No barrier of a metal precursor, or on a nitride, was checked. As a rough test of energies, one molecule's ligand exchanges in r²SCAN+rVV10 released this share of a whole cycle's measured heat, which includes the film's condensation: 72% for Al₂O₃. These checks, and any counts of repeated searches, are from calculations in our DFT code, another code. On our DFT code's structures for 81 cases, VASP's barriers and energies differed from that code's by a mean 0.016 eV in r²SCAN+rVV10 (1.4% of their mean size), by 0.009 eV or less in HSE06-D3(BJ) and RPBE (under 1%), and by 0.031 eV in rev-vdW-DF2 (3%). In the 38 quickest of 64 cases that were repeated whole, r²SCAN+rVV10's values differed by a median 0.013 eV (1%). But three of those searches ended with another path or site, and had values up to fourfold, or 1.5 eV, apart. RPBE has no dispersion term, so can put a state that dispersion binds, as it does a large adsorbed molecule, far too high. The methods' agreement is therefore also counted without it. A value “on a cluster” is a hybrid's on the slab, corrected to the named method on a cluster that is cut from it, and so isn't independent of that hybrid's."], "members": [{"member": "Al (monomer)", "note": "Its own record lists a doubt.", "r²SCAN+rVV10": 1.33, "CCSD(T) on a cluster": 1.24, "HSE06-D3(BJ)": 1.32, "rev-vdW-DF2": 1.25, "RPBE": 1.07, "ωB97M-V on a cluster": 1.26}, {"member": "B", "r²SCAN+rVV10": 0.92, "CCSD(T) on a cluster": 0.85, "HSE06-D3(BJ)": 0.94, "rev-vdW-DF2": 0.9, "RPBE": 0.37, "ωB97M-V on a cluster": 0.87}], "agreement": {"margin": 0.03, "all methods but CCSD(T) on a cluster and RPBE and ωB97M-V on a cluster": {"on_each_member's_sign": {"agree": 2, "disagree": 0}, "on_each_pair's_order": {"agree": 1, "disagree": 0}}, "all methods": {"on_each_member's_sign": {"agree": 2, "disagree": 0}, "on_each_pair's_order": {"agree": 1, "disagree": 0}}, "HSE06-D3(BJ) against r²SCAN+rVV10": {"on_each_member's_sign": {"agree": 2, "disagree": 0}, "on_each_pair's_order": {"agree": 1, "disagree": 0}, "mean_difference": 0.005, "mean_absolute_difference_as_percent_of_the_mean_size": 1.3, "mean_absolute_difference_in_changes_between_members_as_percent_of_their_mean_size": 7.3}, "rev-vdW-DF2 against r²SCAN+rVV10": {"on_each_member's_sign": {"agree": 2, "disagree": 0}, "on_each_pair's_order": {"agree": 1, "disagree": 0}, "mean_difference": -0.05, "mean_absolute_difference_as_percent_of_the_mean_size": 4.4, "mean_absolute_difference_in_changes_between_members_as_percent_of_their_mean_size": 14.6}, "CCSD(T) on a cluster against r²SCAN+rVV10": {"on_each_member's_sign": {"agree": 2, "disagree": 0}, "on_each_pair's_order": {"agree": 1, "disagree": 0}, "mean_difference": -0.08, "mean_absolute_difference_as_percent_of_the_mean_size": 7.1, "mean_absolute_difference_in_changes_between_members_as_percent_of_their_mean_size": 4.9}, "RPBE against r²SCAN+rVV10": {"on_each_member's_sign": {"agree": 2, "disagree": 0}, "on_each_pair's_order": {"agree": 1, "disagree": 0}, "mean_difference": -0.405, "mean_absolute_difference_as_percent_of_the_mean_size": 36.0, "mean_absolute_difference_in_changes_between_members_as_percent_of_their_mean_size": 70.7}, "ωB97M-V on a cluster against r²SCAN+rVV10": {"on_each_member's_sign": {"agree": 2, "disagree": 0}, "on_each_pair's_order": {"agree": 1, "disagree": 0}, "mean_difference": -0.06, "mean_absolute_difference_as_percent_of_the_mean_size": 5.3, "mean_absolute_difference_in_changes_between_members_as_percent_of_their_mean_size": 4.9}}}, {"quantity": "the saddle's energy from the gas, in eV", "methods_and_checks": ["Plane-wave PAW DFT on slabs in VASP 6.6.1, with no zero-point terms. A learned potential proposed the structures, r²SCAN+rVV10 converged them, and any other method is a single point on those. This sort of step missed our check against measurements. Against 4 measured apparent activation energies, of silanes with silica's OH and of water with Al–CH₃, with zero-point terms added, r²SCAN+rVV10 was off by 0.27 eV on average (31% of their mean size), and too low in 2. On the same structures the error was 0.26 eV (30%) in HSE06-D3(BJ), 0.28 eV (33%) in rev-vdW-DF2, 0.48 eV (56%) in RPBE. Of 5 differences over 0.3 eV between those cases, r²SCAN+rVV10 had the right sign in 3, and was off by 0.45 eV (55%) on average. One reference was measured in supercritical CO₂, and one is our slope through two measured rates. No barrier of a metal precursor, or on a nitride, was checked. As a rough test of energies, one molecule's ligand exchanges in r²SCAN+rVV10 released this share of a whole cycle's measured heat, which includes the film's condensation: 72% for Al₂O₃. These checks, and any counts of repeated searches, are from calculations in our DFT code, another code. On our DFT code's structures for 81 cases, VASP's barriers and energies differed from that code's by a mean 0.016 eV in r²SCAN+rVV10 (1.4% of their mean size), by 0.009 eV or less in HSE06-D3(BJ) and RPBE (under 1%), and by 0.031 eV in rev-vdW-DF2 (3%). In the 38 quickest of 64 cases that were repeated whole, r²SCAN+rVV10's values differed by a median 0.013 eV (1%). But three of those searches ended with another path or site, and had values up to fourfold, or 1.5 eV, apart. RPBE has no dispersion term, so can put a state that dispersion binds, as it does a large adsorbed molecule, far too high. The methods' agreement is therefore also counted without it. A value “on a cluster” is a hybrid's on the slab, corrected to the named method on a cluster that is cut from it, and so isn't independent of that hybrid's."], "members": [{"member": "Al (monomer)", "note": "Its own record lists a doubt. Its saddle is very loose, or another motion's.", "r²SCAN+rVV10": -1.16, "CCSD(T) on a cluster": -1.21, "HSE06-D3(BJ)": -1.27, "rev-vdW-DF2": -1.1, "RPBE": -0.04, "ωB97M-V on a cluster": -1.24}, {"member": "B", "r²SCAN+rVV10": -1.13, "CCSD(T) on a cluster": -1.1, "HSE06-D3(BJ)": -1.24, "rev-vdW-DF2": -1.17, "RPBE": 0.22, "ωB97M-V on a cluster": -1.12}], "agreement": {"margin": 0.03, "all methods but CCSD(T) on a cluster and RPBE and ωB97M-V on a cluster": {"on_each_member's_sign": {"agree": 2, "disagree": 0}, "on_each_pair's_order": {"agree": 0, "disagree": 0, "too_close_to_tell": 1}}, "all methods": {"on_each_member's_sign": {"agree": 1, "disagree": 1}, "on_each_pair's_order": {"agree": 0, "disagree": 1}}, "HSE06-D3(BJ) against r²SCAN+rVV10": {"on_each_member's_sign": {"agree": 2, "disagree": 0}, "on_each_pair's_order": {"agree": 0, "disagree": 0, "too_close_to_tell": 1}, "mean_difference": -0.11, "mean_absolute_difference_as_percent_of_the_mean_size": 9.6, "mean_absolute_difference_in_changes_between_members_as_percent_of_their_mean_size": 0.0}, "rev-vdW-DF2 against r²SCAN+rVV10": {"on_each_member's_sign": {"agree": 2, "disagree": 0}, "on_each_pair's_order": {"agree": 0, "disagree": 0, "too_close_to_tell": 1}, "mean_difference": 0.01, "mean_absolute_difference_as_percent_of_the_mean_size": 4.4, "mean_absolute_difference_in_changes_between_members_as_percent_of_their_mean_size": 333.3}, "CCSD(T) on a cluster against r²SCAN+rVV10": {"on_each_member's_sign": {"agree": 2, "disagree": 0}, "on_each_pair's_order": {"agree": 0, "disagree": 0, "too_close_to_tell": 1}, "mean_difference": -0.01, "mean_absolute_difference_as_percent_of_the_mean_size": 3.5, "mean_absolute_difference_in_changes_between_members_as_percent_of_their_mean_size": 266.7}, "RPBE against r²SCAN+rVV10": {"on_each_member's_sign": {"agree": 1, "disagree": 1}, "on_each_pair's_order": {"agree": 0, "disagree": 0, "too_close_to_tell": 1}, "mean_difference": 1.23, "mean_absolute_difference_as_percent_of_the_mean_size": 107.9, "mean_absolute_difference_in_changes_between_members_as_percent_of_their_mean_size": 766.7}, "ωB97M-V on a cluster against r²SCAN+rVV10": {"on_each_member's_sign": {"agree": 2, "disagree": 0}, "on_each_pair's_order": {"agree": 0, "disagree": 0, "too_close_to_tell": 1}, "mean_difference": -0.035, "mean_absolute_difference_as_percent_of_the_mean_size": 3.9, "mean_absolute_difference_in_changes_between_members_as_percent_of_their_mean_size": 300.0}}}, {"quantity": "the adsorption energy, in eV", "methods_and_checks": ["Plane-wave PAW DFT on slabs in VASP 6.6.1, with no zero-point terms. A learned potential proposed the structures, r²SCAN+rVV10 converged them, and any other method is a single point on those. This sort of step missed our check against measurements. Against 4 measured apparent activation energies, of silanes with silica's OH and of water with Al–CH₃, with zero-point terms added, r²SCAN+rVV10 was off by 0.27 eV on average (31% of their mean size), and too low in 2. On the same structures the error was 0.26 eV (30%) in HSE06-D3(BJ), 0.28 eV (33%) in rev-vdW-DF2, 0.48 eV (56%) in RPBE. Of 5 differences over 0.3 eV between those cases, r²SCAN+rVV10 had the right sign in 3, and was off by 0.45 eV (55%) on average. One reference was measured in supercritical CO₂, and one is our slope through two measured rates. No barrier of a metal precursor, or on a nitride, was checked. As a rough test of energies, one molecule's ligand exchanges in r²SCAN+rVV10 released this share of a whole cycle's measured heat, which includes the film's condensation: 72% for Al₂O₃. These checks, and any counts of repeated searches, are from calculations in our DFT code, another code. On our DFT code's structures for 81 cases, VASP's barriers and energies differed from that code's by a mean 0.016 eV in r²SCAN+rVV10 (1.4% of their mean size), by 0.009 eV or less in HSE06-D3(BJ) and RPBE (under 1%), and by 0.031 eV in rev-vdW-DF2 (3%). In the 38 quickest of 64 cases that were repeated whole, r²SCAN+rVV10's values differed by a median 0.013 eV (1%). But three of those searches ended with another path or site, and had values up to fourfold, or 1.5 eV, apart. RPBE has no dispersion term, so can put a state that dispersion binds, as it does a large adsorbed molecule, far too high. The methods' agreement is therefore also counted without it. A value “on a cluster” is a hybrid's on the slab, corrected to the named method on a cluster that is cut from it, and so isn't independent of that hybrid's."], "members": [{"member": "Al (monomer)", "note": "Its own record lists a doubt.", "r²SCAN+rVV10": -2.12, "CCSD(T) on a cluster": -2.14, "HSE06-D3(BJ)": -2.21, "rev-vdW-DF2": -2.0, "RPBE": -1.1, "ωB97M-V on a cluster": -2.15}, {"member": "B", "r²SCAN+rVV10": -1.48, "CCSD(T) on a cluster": -1.59, "HSE06-D3(BJ)": -1.63, "rev-vdW-DF2": -1.48, "RPBE": -0.15, "ωB97M-V on a cluster": -1.61}], "agreement": {"margin": 0.03, "all methods but CCSD(T) on a cluster and RPBE and ωB97M-V on a cluster": {"on_each_member's_sign": {"agree": 2, "disagree": 0}, "on_each_pair's_order": {"agree": 1, "disagree": 0}}, "all methods": {"on_each_member's_sign": {"agree": 2, "disagree": 0}, "on_each_pair's_order": {"agree": 1, "disagree": 0}}, "HSE06-D3(BJ) against r²SCAN+rVV10": {"on_each_member's_sign": {"agree": 2, "disagree": 0}, "on_each_pair's_order": {"agree": 1, "disagree": 0}, "mean_difference": -0.12, "mean_absolute_difference_as_percent_of_the_mean_size": 6.7, "mean_absolute_difference_in_changes_between_members_as_percent_of_their_mean_size": 9.4}, "rev-vdW-DF2 against r²SCAN+rVV10": {"on_each_member's_sign": {"agree": 2, "disagree": 0}, "on_each_pair's_order": {"agree": 1, "disagree": 0}, "mean_difference": 0.06, "mean_absolute_difference_as_percent_of_the_mean_size": 3.3, "mean_absolute_difference_in_changes_between_members_as_percent_of_their_mean_size": 18.8}, "CCSD(T) on a cluster against r²SCAN+rVV10": {"on_each_member's_sign": {"agree": 2, "disagree": 0}, "on_each_pair's_order": {"agree": 1, "disagree": 0}, "mean_difference": -0.065, "mean_absolute_difference_as_percent_of_the_mean_size": 3.6, "mean_absolute_difference_in_changes_between_members_as_percent_of_their_mean_size": 14.1}, "RPBE against r²SCAN+rVV10": {"on_each_member's_sign": {"agree": 2, "disagree": 0}, "on_each_pair's_order": {"agree": 1, "disagree": 0}, "mean_difference": 1.18, "mean_absolute_difference_as_percent_of_the_mean_size": 65.3, "mean_absolute_difference_in_changes_between_members_as_percent_of_their_mean_size": 48.4}, "ωB97M-V on a cluster against r²SCAN+rVV10": {"on_each_member's_sign": {"agree": 2, "disagree": 0}, "on_each_pair's_order": {"agree": 1, "disagree": 0}, "mean_difference": -0.08, "mean_absolute_difference_as_percent_of_the_mean_size": 4.4, "mean_absolute_difference_in_changes_between_members_as_percent_of_their_mean_size": 15.6}}}, {"quantity": "the reaction energy, in eV", "methods_and_checks": ["Plane-wave PAW DFT on slabs in VASP 6.6.1, with no zero-point terms. A learned potential proposed the structures, r²SCAN+rVV10 converged them, and any other method is a single point on those. This sort of step missed our check against measurements. Against 4 measured apparent activation energies, of silanes with silica's OH and of water with Al–CH₃, with zero-point terms added, r²SCAN+rVV10 was off by 0.27 eV on average (31% of their mean size), and too low in 2. On the same structures the error was 0.26 eV (30%) in HSE06-D3(BJ), 0.28 eV (33%) in rev-vdW-DF2, 0.48 eV (56%) in RPBE. Of 5 differences over 0.3 eV between those cases, r²SCAN+rVV10 had the right sign in 3, and was off by 0.45 eV (55%) on average. One reference was measured in supercritical CO₂, and one is our slope through two measured rates. No barrier of a metal precursor, or on a nitride, was checked. As a rough test of energies, one molecule's ligand exchanges in r²SCAN+rVV10 released this share of a whole cycle's measured heat, which includes the film's condensation: 72% for Al₂O₃. These checks, and any counts of repeated searches, are from calculations in our DFT code, another code. On our DFT code's structures for 81 cases, VASP's barriers and energies differed from that code's by a mean 0.016 eV in r²SCAN+rVV10 (1.4% of their mean size), by 0.009 eV or less in HSE06-D3(BJ) and RPBE (under 1%), and by 0.031 eV in rev-vdW-DF2 (3%). In the 38 quickest of 64 cases that were repeated whole, r²SCAN+rVV10's values differed by a median 0.013 eV (1%). But three of those searches ended with another path or site, and had values up to fourfold, or 1.5 eV, apart. RPBE has no dispersion term, so can put a state that dispersion binds, as it does a large adsorbed molecule, far too high. The methods' agreement is therefore also counted without it. A value “on a cluster” is a hybrid's on the slab, corrected to the named method on a cluster that is cut from it, and so isn't independent of that hybrid's."], "members": [{"member": "Al (monomer)", "note": "Its own record lists a doubt.", "r²SCAN+rVV10": -0.84, "HSE06-D3(BJ)": -0.94, "rev-vdW-DF2": -0.79, "RPBE": -0.25}, {"member": "B", "r²SCAN+rVV10": -0.61, "CCSD(T) on a cluster": -0.74, "HSE06-D3(BJ)": -0.7, "rev-vdW-DF2": -0.63, "RPBE": -0.01, "ωB97M-V on a cluster": -0.74}], "agreement": {"margin": 0.03, "all methods but RPBE and CCSD(T) on a cluster and ωB97M-V on a cluster": {"on_each_member's_sign": {"agree": 2, "disagree": 0}, "on_each_pair's_order": {"agree": 1, "disagree": 0}}, "all methods": {"on_each_member's_sign": {"agree": 1, "disagree": 0, "too_close_to_tell": 1}, "on_each_pair's_order": {"agree": 1, "disagree": 0}}, "HSE06-D3(BJ) against r²SCAN+rVV10": {"on_each_member's_sign": {"agree": 2, "disagree": 0}, "on_each_pair's_order": {"agree": 1, "disagree": 0}, "mean_difference": -0.095, "mean_absolute_difference_as_percent_of_the_mean_size": 13.1, "mean_absolute_difference_in_changes_between_members_as_percent_of_their_mean_size": 4.3}, "rev-vdW-DF2 against r²SCAN+rVV10": {"on_each_member's_sign": {"agree": 2, "disagree": 0}, "on_each_pair's_order": {"agree": 1, "disagree": 0}, "mean_difference": 0.015, "mean_absolute_difference_as_percent_of_the_mean_size": 4.8, "mean_absolute_difference_in_changes_between_members_as_percent_of_their_mean_size": 30.4}, "RPBE against r²SCAN+rVV10": {"on_each_member's_sign": {"agree": 1, "disagree": 0, "too_close_to_tell": 1}, "on_each_pair's_order": {"agree": 1, "disagree": 0}, "mean_difference": 0.595, "mean_absolute_difference_as_percent_of_the_mean_size": 82.1, "mean_absolute_difference_in_changes_between_members_as_percent_of_their_mean_size": 4.3}}}]}